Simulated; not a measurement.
{"fragment": "N2", "formula": "N2", "covered_by": "O*, 12 in the cell, or 11.8 a nm²", "face": "Ru(0001)", "about": "Part of a network of reactions for the thermal atomic layer deposition of Ru on itself. The slab was cut from the crystal at rev-vdW-DF2's lattice (a = 2.711, c = 4.276 Å), and is 6.4 Å thick, with its lowest 50% of atoms held. In rev-vdW-DF2's tests of this slab with Cl, CO and an adatom, a finer k-mesh than the energies' moved an energy of adsorption by up to 0.01 eV (0.5%), a wider cell (where the site was the same) by 0.01 eV (0.6%), and more held layers by 0.07 eV (3.3%), where the percentages are of those energies' mean size.", "method": "Plane-wave PAW DFT in our DFT code. rev-vdW-DF2 made the structures and vibrations, from starts that learned potentials proposed, and r²SCAN+rVV10, optB88-vdW and RPBE are single points on those structures. optB88-vdW is close kin to rev-vdW-DF2, so their agreement shows little. RPBE has no dispersion, so it binds large fragments too weakly, to the slab and to each other. A star marks what is adsorbed. Energies are electronic, with no zero-point energy unless they say so. PET-MAD ran with D3 dispersion. The slab is Ru64, with its lowest 32 atoms held, in a cell of 1.02 nm² by 25 Å, with a dipole correction. Its k-mesh is 2×2 shifted for structures and 3×3 shifted for energies, which are extrapolated from a Gaussian smearing of 0.2 eV. Each energy had a search for lower electronic states. rev-vdW-DF2's also tested for a magnet, and the other methods have spin only where it found one. In a bond or a structure the slab's atoms are marked (s) and the layer's (l), and z is from the slab's highest atom under the layer alone. Atoms count as bonded within 1.22 times the sum of their covalent radii plus 0.1 Å, and hollows of different stacking aren't told apart. Wavenumbers are with the slab held still, so by the reduced mass the stretch of a bond to one of its atoms is too low, by up to about half where that atom is much the lighter. The layer is held still too, so the stretch of a heavy atom's bond to one of its light atoms can be several times too low. The layer's copies are spectators, and whatever the equation names is added to them. Every structure has that same count, which stay whole on the slab but are arranged anew, and its energy is taken against the layer alone, as its own search arranged it, which needn't be the lowest way. What is added can squeeze the spectators into the rest of a small cell, which can cost more than on a wide face at this coverage. Only a metal atom that is added, bare or in a complex, may bond to spectators, and not if one of its ligands is their like. Any other bond to one counts as another species, and so as another step. Whether such a layer would form, or last at a process's temperature, isn't tested here.", "the_layer_alone_in_rev-vdW-DF2": {"copies_by_their_bonds": {"O to 3 Ru": 12}}, "known_errors": ["Against 9 binding energies of H, O and small molecules on Ru, Rh and Ir, derived from measurements, the mean absolute error was 0.33 eV (29% of the mean size) in rev-vdW-DF2, 0.49 (43%) in r²SCAN+rVV10, 0.33 (29%) in optB88-vdW and 0.29 (25%) in RPBE. In rev-vdW-DF2, all of them were too strong. RPBE's error is mostly that of NH₃ and two alkanes, which it binds too weakly or not at all. In rev-vdW-DF2, 7 differences between them of over 0.2 eV (0.61 on average) were 25% off, and 100% had the right sign. So rev-vdW-DF2 missed our pass mark (0.2 eV and 25%, with differences under 50% off and 85% right in sign). Trends between faces are barely tested. No measured case had a halogen, a precursor or a large ligand, or was on Mo or a compound.", "That check is of clean faces. Among spectators only two values were checked, water's binding among O on Ru and CO's barrier to burning among O on Rh (with 0.44 of a layer, against the measured 0.5), and the mean absolute error was 0.18 eV (20% of the mean size) in rev-vdW-DF2, 0.33 (37%) in r²SCAN+rVV10, 0.18 (21%) in optB88-vdW and 0.27 (30%) in RPBE. These are too few for a pass.", "A lower arrangement may exist. A fragment that is no step's reactant has seldom had such a start.", "Of 161 random states and tops on covered faces, a search twice as long from another seed found one lower by over 0.1 eV for 29 (18%), by 1.12 eV at most, and only a higher one for 25. It found one for 1 of the 2 that had none.", "In 14 random cases with no spin in the narrower cells, VASP's r²SCAN+rVV10 gave the saddles' heights over their two ends within 0.008 eV of this program's on average (1.0% of their mean size), and 0.04 eV at worst."], "search": "The learned potential PET-MAD relaxed 56 starts, and then 32 changes to the lowest. Another learned potential relaxed the lowest again. DFT relaxed 3 of the proposed structures.", "reaction": "N2(g) → N2*", "its_energy_eV": {"covered": {"rev-vdW-DF2": -0.28, "r²SCAN+rVV10": -0.41, "optB88-vdW": -0.28, "RPBE": 0.25, "range": "0.66 eV, 216% of their mean size (0.13 eV without RPBE)", "signs": "differ, but only by RPBE's"}, "clean": {"rev-vdW-DF2": -0.74, "r²SCAN+rVV10": -0.84, "optB88-vdW": -0.73, "RPBE": -0.31}}, "rise_from_the_clean_face_eV": {"rev-vdW-DF2": 0.47, "r²SCAN+rVV10": 0.44, "optB88-vdW": 0.45, "RPBE": 0.55, "range": "0.11 eV, 23% of their mean size (0.03 eV without RPBE)", "signs": "agree"}, "in_rev-vdW-DF2": {"bonded": "N to 1 Ru", "bonded_on_the_clean_face": "N to 1 Ru", "bonds_to_the_slab_Å": {"N2–Ru(s)": [2.02]}, "own_bonds_Å": {"N1–N2": 1.11}, "bader_charge_e": -0.1, "bader_charges_e": {"N1": 0.13, "N2": -0.23}, "work_function_eV": {"the_layer_alone": 6.48, "with_it": 6.34}, "wavenumbers_cm-1": "73 74 291 328 331 2205", "to_the_nearest_spectators_Å": ["N2–O(l) 3.14", "N2–O(l) 3.16", "N2–O(l) 3.16"], "structure_Å": "N1 0.00 0.00 3.07; N2 0.00 0.01 1.95; Ru(s) -0.01 0.03 -0.07; O(l) 0.00 3.05 1.20; O(l) -2.67 -1.50 1.18; O(l) 2.66 -1.50 1.18"}, "run_times": ["a search for a fragment's layers with the learned potential PET-MAD (82 atoms): 707 s on 16 vCPUs (AMD EPYC).", "anneals by molecular dynamics, and relaxations with a learned potential, and not DFT (76 atoms): 113 s on one shared H100.", "relaxations with a learned potential, and not DFT, 2 runs (76 to 78 atoms): 1 s each on one shared H100.", "rev-vdW-DF2 relaxation of a slab in our DFT code, 7 runs (76 to 78 atoms): 34 to 277 s each on 16 vCPUs (AMD EPYC, Intel Xeon).", "rev-vdW-DF2 single point on a slab in our DFT code, with a search for lower electronic states, 5 runs (76 to 78 atoms): 18 to 759 s each on 16 vCPUs (AMD EPYC, Intel Xeon).", "a search for a fragment's poses with the learned potential PET-MAD (66 atoms): 91 s on 16 vCPUs (AMD EPYC).", "a search for a fragment's poses among spectators with the learned potential PET-MAD (78 atoms): 196 s on 16 vCPUs (AMD EPYC).", "r²SCAN+rVV10 single point on a slab in our DFT code, with a search for lower electronic states, 2 runs (76 to 78 atoms): 155 to 210 s each on 16 vCPUs (AMD EPYC).", "optB88-vdW single point on a slab in our DFT code, with a search for lower electronic states, 2 runs (76 to 78 atoms): 57 to 77 s each on 16 vCPUs (AMD EPYC, Intel Xeon).", "RPBE single point on a slab in our DFT code, with a search for lower electronic states, 2 runs (76 to 78 atoms): 37 to 125 s each on 16 vCPUs (AMD EPYC, Intel Xeon).", "rev-vdW-DF2 force constants of an adsorbate by finite differences in our DFT code (78 atoms): 342 s on 16 vCPUs (AMD EPYC)."]}